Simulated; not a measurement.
{"formula": "La12Co7Al", "space_group": "R-3", "property": "relaxed structure and formation energy", "method": {"name": "r²SCAN", "program": "dft", "known_error": "On magnetic metals in our tests, it missed measured formation enthalpies by 0.08 eV per atom and volumes by 2% on average. Its competing phases and elements may have used any of our builds. Put on one zero, their energies agreed within 0.13 meV per atom in nine of ten, but about one magnetic run in fifty ended in another state."}, "notes": ["A learned potential took the relaxation's first steps, and DFT finished it. No distortion of lower symmetry was looked for, except any that an order of spins or orbitals brings, so the crystal may be unstable against one.", "The hull is built from a list of measured and predicted phases of these elements, in the same method. Most of those were relaxed by a learned potential and then loosely by DFT, which in a few left the potential's cell as it was.", "In our tests the cohesive energies of 22 transition metals missed by 0.4 eV per atom on average, and a compound carries its elements' errors in proportion.", "The states at the Fermi level are averaged over about 0.1 eV.", "A label such as La1 counts that element's sites, in the structure's order.", "The formation energy is relative to double hcp La, ferromagnetic fcc Co (lower in r²SCAN than its usual form) and fcc Al.", "Our list of phases has no other structure of this formula, so none was compared.", "r²SCAN puts the magnetic metals Cr, Fe and Co too low in energy beside many of their compounds, so one that has been made can seem unstable, most of all where that element is among its competing phases. In our tests, the formation energies of CoSb, Co₂P, Zr₂Co, HfCo₂, FeGe, FeSi and Cr₃Si lay about 0.1 to 0.2 eV per atom above measured ones, but those of Pt's alloys with Cr or Fe (CrPt₃, FePt, FePt₃ and Fe₃Pt) lay about as far below."], "caution": "Some of these results are doubtful; see the notes after them.", "structure": {"cell": {"a": 14.557, "c": 9.031}, "sites": [["La", "18f", -0.0094, 0.433, 0.8302], ["La", "18f", 0.0546, 0.1632, 0.7939], ["Co", "3a", 0, 0, 0], ["Co", "18f", 0.0651, 0.1813, 0.4184], ["Al", "3b", 0, 0, 0.5]], "relaxed_in": "r²SCAN", "before_relaxation": {"source": "a calculated one from the Alexandria database", "space_group": "R-3", "cell": {"a": 14.551, "c": 8.88}, "sites": [["La", "18f", 0.0052, 0.4334, 0.8258], ["La", "18f", 0.0415, 0.1615, 0.7839], ["Co", "3a", 0, 0, 0], ["Co", "18f", 0.0447, 0.1807, 0.4167], ["Al", "3b", 0, 0, 0.5]]}}, "values": {"formation_energy_eV_per_atom": -0.011, "energy_above_hull_meV_per_atom": 95, "cohesive_energy_eV_per_atom": 4.2, "band_gap_eV": 0.0, "states_at_fermi_level_per_eV_per_atom": 0.81, "unenhanced_sommerfeld_coefficient_mJ_per_K2_per_mol_of_atoms": 1.92, "density_g_per_cm3": 6.33, "volume_Å3_per_atom": 27.62, "magnetic_order": "antiferromagnetic", "kind_of_order_is_decided_in_this_method": false, "net_moment_μB_per_formula_unit": 0.0, "dimensions_of_bonding": 3, "is_polar": false, "nearest_neighbours_Å": {"La–Co": 2.33, "Co–Al": 2.43}, "neighbours": {"La1": "3 Co (1 at 2.33, 1 at 2.85 and 1 at 3.12 Å) and 10 La at 3.56 to 4.18 Å", "La2": "4 Co (3 at 2.80 to 2.97 and 1 at 3.40 Å), 1 Al at 3.38 Å and 6 La at 3.56 to 3.88 Å", "Co1": "6 La at 2.80 Å [octahedron, angles 81 to 99°]", "Co2": "6 La (1 at 2.33 and 5 at 2.85 to 3.40 Å), 1 Al at 2.43 Å and 2 Co at 2.74 Å", "Al": "6 Co at 2.43 Å"}, "lowest_mixture_of_other_formulas": [{"formula": "La4Co", "space_group": "I4_1/amd", "share_of_atoms": 0.5, "formation_energy_eV_per_atom": -0.05, "structure_is_from": "Alexandria"}, {"formula": "LaCo", "space_group": "P6_3/mmc", "share_of_atoms": 0.4, "formation_energy_eV_per_atom": -0.07, "structure_is_from": "our own calculations"}, {"formula": "CoAl", "space_group": "Pm-3m", "share_of_atoms": 0.1, "formation_energy_eV_per_atom": -0.537, "structure_is_from": "the Materials Project"}], "energy_above_that_mixture_meV_per_atom": 95}, "notes_on_the_results": {"notes": ["The magnetic order is undecided, since the lowest states are too close to rank with confidence. DFT often gives a metal weak moments that the real one lacks, so this one's may not be real."]}, "run_times": {"relaxation_and_ground_state": ["The learned potential PET-OMat, first guess at the structure, which DFT may not use (20 atoms): 11 s on 4 vCPUs (AMD EPYC).", "r²SCAN single point, 2 runs (20 atoms): 21 s (4×4×4 k-mesh, light settings) and 73 s (3×3×3 k-mesh, spin-polarised) on 4 vCPUs (Intel Xeon).", "r²SCAN single point, 8 runs: from 16 s (20 atoms, 200 k-points) to 5.8 min (40 atoms, 100 k-points, spin-polarised) on 16 vCPUs, summing to 14 min.", "r²SCAN relaxation (20 atoms, 80 k-points, 10 steps): 41 s on 16 vCPUs (AMD EPYC).", "r²SCAN single point with band energies (40 atoms, 100 k-points, bands at 46 k-points, spin-polarised): 7.9 min on 16 vCPUs (Intel Xeon).", "Together these used 6.2 vCPU-hours."]}}